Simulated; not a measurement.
{"formula": "PtP2O7", "space_group": "P-1", "property": "dielectric response", "method": {"name": "r²SCAN perturbation theory, at 0 K", "program": "dft", "known_error": "In our tests against measurements, in r²SCAN, electronic permittivities under 5, in transition metals' compounds, were typically 10% off (4 crystals), and static ones under 20 were 4% off (85, mostly measured at room temperature)."}, "notes": ["The indices and the reflectance, at normal incidence, hold well below the gap and above the vibrations, and the polarisability is by Clausius and Mossotti's relation. A single permittivity is a mean over directions, and the single index and the reflectance follow from the mean electronic permittivity. The principal indices are listed lowest first, and the birefringence is their spread.", "Tensors have x along a and y in the plane of a and b, and a Born tensor is that of the atom at its site's listed position, with a row for each direction of the field. An element's sites are numbered in the structure's order.", "The listed frequencies are harmonic, at Γ and transverse, with each degenerate set given once. Stability away from Γ wasn't calculated.", "The values leave out spin–orbit coupling.", "The remaining notes are on the crystal's structure and ground state.", "In our tests on compounds of Rh, Ir, Pd, Pt or Au with oxygen or a halogen, the gap in r²SCAN was typically 30 to 50% narrower than HSE06's, which may itself be too wide."], "structure": {"cell": {"a": 4.744, "b": 6.844, "c": 7.981, "alpha": 91.67, "beta": 91.98, "gamma": 107.39}, "sites": [["Pt", "1a", 0, 0, 0], ["Pt", "1h", 0.5, 0.5, 0.5], ["P", "2i", 0.0436, 0.6476, 0.2674], ["P", "2i", 0.3832, 0.7496, 0.8117], ["O", "2i", 0.107, 0.3271, 0.571], ["O", "2i", 0.1435, 0.8393, 0.1673], ["O", "2i", 0.18, 0.5245, 0.8514], ["O", "2i", 0.1957, 0.8958, 0.815], ["O", "2i", 0.323, 0.5843, 0.2967], ["O", "2i", 0.3767, 0.2216, 0.0497], ["O", "2i", 0.481, 0.7484, 0.6312]], "relaxed_in": "r²SCAN", "starting_structure": "a calculated one from the Open Quantum Materials Database"}, "values": {"static_permittivity": 6.23, "electronic_permittivity": 3.82, "ionic_permittivity": 2.41, "refractive_index": 1.95, "principal_refractive_indices": [1.839, 1.967, 2.049], "birefringence": 0.21, "reflectance_below_the_gap": 0.104, "electronic_polarisability_Å3_per_formula_unit": 14.3, "static_permittivity_tensor": [[6.58, -0.44, -0.17], [-0.44, 5.96, 0.33], [-0.17, 0.33, 6.15]], "electronic_permittivity_tensor": [[4.02, -0.33, -0.06], [-0.33, 3.56, 0.01], [-0.06, 0.01, 3.88]], "born_charges_e": [{"site": "Pt1", "mean": 3.69, "tensor": [[3.9, -0.34, 0.19], [-0.27, 3.7, 0.06], [0.12, 0.05, 3.48]]}, {"site": "Pt2", "mean": 3.32, "tensor": [[3.77, -0.4, -0.1], [-0.23, 2.23, 0.24], [-0.34, 0.58, 3.96]]}, {"site": "P1", "mean": 4.5, "tensor": [[4.6, -0.64, -0.65], [0.58, 4.54, -0.86], [0.39, -1.19, 4.35]]}, {"site": "P2", "mean": 4.41, "tensor": [[4.97, -0.54, 0.5], [-0.16, 3.88, 1.72], [-0.69, 1.09, 4.38]]}, {"site": "O1", "mean": -1.59, "tensor": [[-2.14, -0.34, 1.27], [-0.57, -0.86, 0.5], [0.91, 0.32, -1.79]]}, {"site": "O2", "mean": -1.9, "tensor": [[-0.9, 0.64, -0.45], [-0.07, -2.72, 1.54], [-0.07, 1.79, -2.09]]}, {"site": "O3", "mean": -1.91, "tensor": [[-1.5, -0.76, -0.15], [-0.86, -2.81, -0.5], [-0.23, -0.63, -1.44]]}, {"site": "O4", "mean": -1.77, "tensor": [[-2.55, 1.23, 0.44], [1.18, -1.6, -0.56], [1.2, -0.98, -1.16]]}, {"site": "O5", "mean": -1.81, "tensor": [[-2.85, 0.74, -0.74], [0.7, -0.97, 0.49], [-1.43, 0.59, -1.59]]}, {"site": "O6", "mean": -1.67, "tensor": [[-2.3, -0.46, -1.23], [-1.01, -1.14, -1.0], [-0.8, -0.39, -1.56]]}, {"site": "O7", "mean": -1.76, "tensor": [[-1.17, 0.48, 0.96], [0.46, -1.29, -1.47], [0.83, -0.92, -2.82]]}], "infrared_active_frequencies_cm-1": [119, 150, 175, 198, 216, 223, 239, 258, 265, 301, 346, 377, 400, 442, 472, 498, 517, 524, 553, 594, 625, 647, 756, 924, 1001, 1016, 1030, 1039, 1059, 1098], "permittivity_that_each_adds": [0.04, 0.12, 0.01, 0.06, 0.02, 0.04, 0.07, 0.04, 0.06, 0.04, 0.12, 0.02, 0.02, 0.07, 0.05, 0.04, 0.1, 0.03, 0.06, 0.02, 0.05, 0.09, 0.03, 0.21, 0.39, 0.15, 0.2, 0.07, 0.1, 0.1], "other_optical_frequencies_cm-1": [88, 105, 122, 172, 193, 200, 260, 308, 336, 387, 412, 440, 481, 489, 494, 523, 584, 599, 611, 772, 970, 1031, 1079, 1103, 1122, 1146, 1209], "highest_polar_longitudinal_frequency_cm-1": 1197}, "ground_state": {"method": "r²SCAN", "program": "dft", "energy_above_hull_meV_per_atom": 0, "magnetic_order": "none"}, "notes_on_the_results": {"notes": ["Of the 2.41 that the ions add to the mean permittivity, 0.39 comes from the vibration at 1001 cm⁻¹ (kinetic energy 60% O and 40% P), 0.21 from that at 924 cm⁻¹ (80% O and 20% P) and 0.20 from that at 1030 cm⁻¹ (70% O and 30% P). The lowest vibration that adds 0.1 or more is at 150 cm⁻¹ (55% Pt and 38% O), and adds 0.12. The polar vibrations' mean frequency, weighted by what each adds and taken over inverse squares, is 388 cm⁻¹. That leaves out those under 150 cm⁻¹, which together add only 0.04.", "The lowest optical vibration's kinetic energy is 82% O and 18% P, and the highest one's 62% O and 38% P.", "The structure's symmetry forbids piezoelectricity."]}, "run_times": {"this_property": ["r²SCAN DFPT Γ-point phonons, permittivity and Born charges with their ground state (20 atoms, 72 k-points, further k-points of its own for the field's response): 1.8 min on 16 vCPUs (Intel Xeon)."]}}